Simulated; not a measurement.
{"formula": "NiAl", "space_group": "C2/m", "property": "orbital make-up of the electronic states", "method": {"name": "r²SCAN, with Löwdin's projections of the states", "program": "our DFT code", "known_error": "In our tests on 61 crystals, our DFT code and VASP agreed within 0.05 eV on a centre and 1 point on a share nine times in ten, but another choice of orbitals often changes a share by 10 to 60% of itself, and typically moves a centre by 0.1 eV, or by 0.3 for an early metal's d and 0.7 for a metal's p."}, "notes": ["Our DFT code projects the states on free atoms' orbitals, made orthogonal by Löwdin's method, and our own script averages over energy, so counts and shares are approximate.", "A shell's centre is the mean energy of the middle 80% of its filled states, over all its element's atoms, and its marks are the means around their 10% and 90% points. Its count includes its share of the bonds, so a formally empty shell has one too.", "Energies are from the Fermi level, and states are counted down to −12 eV, or −17 for Al 3p. A shell may have gaps between its marks, so its centre is a mean and needn't be a level. Weight in a distant band can pull a mark far out, and the centre too.", "Densities of states are of both spins, and are converged to about 5%, except beside narrow peaks and in dips. Those at the Fermi level are averaged over about 0.1 eV, so beside a steep edge they take in its tail.", "The rest of the states lies in shells that aren't named, such as most elements' outer s, or in no orbital, as between the atoms. Most metals' empty p shells aren't projected on, so their neighbours' counts and shares take in part of that weight."], "structure": {"cell": {"a": 8.707, "b": 2.832, "c": 4.058, "beta": 107.32}, "sites": [["Ni", "4i", 0.1224, 0, 0.3235], ["Al", "4i", 0.3837, 0, 0.1812]], "relaxed_in": "r²SCAN", "starting_structure": "a calculated one from the Alexandria database"}, "values": {"filled_shells": {"Ni 3d": {"electrons_per_atom": 8.9, "centre_eV": -2.23, "lower_mark_eV": -3.8, "upper_mark_eV": -1.0}, "Al 3p": {"electrons_per_atom": 2.4, "centre_eV": -4.4, "lower_mark_eV": -8.4, "upper_mark_eV": -1.1}}, "states_at_the_fermi_level_per_eV_per_atom": 0.36, "mean_states_per_eV_per_atom_in_ranges_from_the_fermi_level": {"−1.5 to 0 eV": 0.74, "−0.3 to 0 eV": 0.41, "0 to 0.3 eV": 0.31, "0 to 1.5 eV": 0.25}, "shares_at_the_fermi_level_percent": {"Ni 3d": 60, "Al 3p": 28, "the rest": 12}, "states_at_the_fermi_level_per_eV_per_atom_of_its_element": {"Ni 3d": 0.44, "Al 3p": 0.2}}, "ground_state": {"method": "r²SCAN", "program": "our DFT code", "energy_above_hull_meV_per_atom": 86, "magnetic_order": "none"}, "notes_on_the_results": {"notes": ["Within 1.5 eV of the Fermi level the density of states, per eV and atom and averaged over about 0.1 eV, is highest (1.45) at the lower end of that range. Within 1.5 eV of the Fermi level it is lowest (0.21) at +1.30 eV.", "The remaining notes are on the crystal's structure and ground state.", "The crystal lies 86 meV per atom above another structure of this formula, a measured one (COD 9008802) in space group Pm-3m."]}, "run_times": {"this_property": ["Our DFT code, r²SCAN single point with density of states (4 atoms, 1,521 k-points, 9,792-point k-mesh for the density of states): 15 s on 16 vCPUs (AMD EPYC)."]}}